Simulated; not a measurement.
{"formula": "RbF", "space_group": "Fm-3m", "property": "relaxed structure and ground state", "method": {"name": "MS2", "program": "VASP 6.6.1", "in_general": "The crystal is relaxed with density functional theory in VASP, a plane-wave PAW code, using MS2, a meta-GGA functional, with spin. DFT starts from a learned potential's guess (PET-MAD or PET-OMat) where that lies near the starting structure, and from the starting structure too where the guess goes far. A few collinear magnetic orders are tried wherever a moment survives, and the relaxation keeps the starting symmetry unless such an order lowers it. All this is at 0 K, for perfectly ordered crystals, without zero-point energy, spin–orbit coupling, a Hubbard U or long-range dispersion forces. VASP gives the energies, forces and stresses, and our own optimiser moves the atoms and the cell, with the stress corrected for the finite cutoff. In our tests, runs on one structure settled in states up to 0.17 eV per atom apart, and volumes were up to 8% too small."}, "values": {"volume_Å3_per_atom": 22.28, "density_g_per_cm3": 3.89, "formation_energy_eV_per_atom": -2.634, "band_gap_eV": 6.0, "least_direct_gap_eV": 6.1, "magnetic_order": "none"}, "structure": {"cell": {"a": 5.627}, "sites": [["Rb", "4a", 0, 0, 0], ["F", "4b", 0.5, 0.5, 0.5]], "relaxed_in": "MS2", "starting_structure": "a measured one from the Crystallography Open Database", "before_relaxation": {"space_group": "Fm-3m", "cell": {"a": 5.64}, "sites": [["Rb", "4a", 0, 0, 0], ["F", "4b", 0.5, 0.5, 0.5]]}}, "measured": ["Measured at an unlisted temperature: a = 5.640 Å (Wyckoff, Crystal Structures, volume 1, 1963; COD 9008708). The relaxed volume is 0.7% smaller."], "notes_on_the_results": {"notes": ["Relaxed RbF: space group Fm-3m, 2 atoms in the primitive cell, 22.28 Å³ per atom, 3.89 g/cm³", "Neighbours: Rb has 6 F at 2.81 Å [RbF₆ octahedron]. F has 6 Rb at 2.81 Å. The shortest Rb–Rb distance is 3.98 Å.", "Formation energy: −2.634 eV per atom, from bcc Rb (space group Im-3m) and F₂ molecules.", "Magnetism: no moments survive from a start with parallel spins.", "Band gap (MS2): 6.00 eV, indirect, from X to Γ. The least direct gap is 6.10 eV, at Γ."]}, "run_times": {"this_calculation": ["VASP, MS2 single point, 2 runs (2 atoms): 19 s (432 k-points) and 20 s (5×5×5 k-mesh, spin-polarised, light settings) on 4 vCPUs (Intel Xeon).", "The learned potential PET-OMat, finite-difference Hessian to precondition DFT's relaxation (2 atoms): 8 s on 4 vCPUs (AMD EPYC).", "VASP, MS2 relaxation (2 atoms, 5×5×5 k-mesh, 3 steps): 41 s on 4 vCPUs (Intel Xeon).", "VASP, MS2 single point with band energies (2 atoms, 6×6×6 k-mesh, bands at 80 k-points): 38 s on 4 vCPUs (Intel Xeon).", "Together these used 8.4 vCPU-minutes."]}}